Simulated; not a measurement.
{"material": "P6₄22 TaSi₂(0001) on Imma BaAg₂(011)", "family": "joints between two conductors", "design": {"substrate": "BaAg2", "film": "TaSi2", "fit": 1}, "method": "One abrupt interface between two stoichiometric slabs in vacuum, at 0 K, with the film strained to the substrate. Indices are on the axes of each space group's standard setting. Each crystal was relaxed beforehand in r²SCAN+rVV10 in VASP. The learned potential PET-MAD ranked its faces and endings, and with D3 chose the arrangement, and but for magnetic metals and some other magnets set the film's thinning and inner displacements and each slab's far face, which DFT holds as they are. r²SCAN+rVV10 in our DFT code (PAW, 480 eV, dipole correction) relaxed up to 6 Å on each side of the interface, and the same atoms of each slab alone, for up to three pairs of endings. The values are those of the pair with the highest work of separation less the cost of its two cuts, which is the potential's less what the bare slabs gain in DFT.", "check_against_measurements": {"summary": "The works were compared with published values for 30 pairs. The 6 pairs of solid elements, whose values rest on estimated surface energies, were 0.27 J/m² off (root mean square), but the 24 of a metal on a carbide, nitride or boride, mostly measured as liquid drops and then raised by 28% (the median by which the solid metals' calculated surface energies exceed their liquids' measured surface tensions), were 1.3 J/m² too high on average, and their differences hardly beat predicting none (1.15 against 1.26 J/m²). The work functions of 41 faces, nearly all of elements, were 0.31 eV off, and 0.11 eV too low on average. Works between other compounds, and the distance, are unchecked. About a fifth of the library was added after this comparison: most of its magnets, ordered alloys and semimetals, every crystal of over 24 atoms, and those with Pr, Nd or a noble gas.", "properties": {"work of separation": {"bar": "missed, with an error in a change of 1.18 J/m², against a bar of 0.45 and 1.44 for predicting no change", "least_change_taken_as_resolved": "1.45 J/m²"}, "contact potential": {"bar": "missed, with an error in a change of 0.41 eV, against a bar of 0.30 and 0.82 for predicting no change", "least_change_taken_as_resolved": "0.45 eV"}}}, "warnings": ["Nothing tests how far the two crystals would react in time, or whether this interface could be grown. Other faces, endings or oxygen contents can give very different values."], "caution": "Some of these results are doubtful; see the notes after them.", "substrate": {"formula": "BaAg2", "space_group": "Imma", "lattice_lengths_A": [4.95, 7.989, 8.359], "face": "(011)", "cells_in_the_ending": 1, "outer_planes_before_relaxing": "BaAg, Ag at 1.1 Å, Ag at 2.3 Å", "on_the_relaxed_bare_face": "each element's outermost atom lies at a depth of 0.0 Å for Ba and 0.4 Å for Ag", "bare_work_function_eV": 2.32}, "film": {"formula": "TaSi2", "space_group": "P6_422", "lattice_lengths_A": [4.767, 4.767, 6.553], "face": "(0001)", "cells_in_the_ending": 1, "outer_planes_before_relaxing": "TaSi₂, TaSi₂ at 2.2 Å", "on_the_relaxed_bare_face": "each element's outermost atom lies at a depth of 0.0 Å for Si and 0.4 Å for Ta", "note": "The lattice lengths are the unstrained crystal's, and the bare levels the strained film's.", "bare_work_function_eV": 4.33}, "fit": "6 cells of TaSi₂(0001) on 4 of BaAg₂(011), with [1-210] along [3-11], in 114.5 Å² and 156 atoms; the film is strained by +1.9% and −4.9% in the plane and +0.9% along its normal", "values": {"work_of_separation_J_per_m2": 1.51, "shortest_distance_across_A": 2.51, "contact_potential_eV": 2.01}, "standard_errors": {}, "definitions": {"work_of_separation_J_per_m2": "The energy to part the interface into two relaxed slabs, with the film still strained.", "shortest_distance_across_A": "The shortest distance between an atom of the substrate and one of the film.", "contact_potential_eV": "The film's work function less the substrate's, on the bare faces that join."}, "search": ["the learned potential PET-MAD, with D3's dispersion, relaxed 32 placings, and has a work of separation of 1.78 J/m² for this one", "BaAg₂ ends, before relaxing and in one cell of its face, in BaAg, Ag at 1.1 Å, Ag at 2.3 Å", "TaSi₂ ends, before relaxing and in one cell of its face, in TaSi₂, TaSi₂ at 2.2 Å", "TaSi₂ is chiral, and the search may have laid it in either hand"], "other_endings": [], "bonding": "shortest distance across 2.51 Å (Si–Ag, the film's atom first); contacts within 1.17 times their covalent radii and 0.7 Å of both atoms' shortest: Si–Ag 10.5 per nm² at 2.51–2.94 Å, Ta–Ag 6.1 per nm² at 2.81–3.26 Å, Si–Ba 4.4 per nm² at 3.07–3.35 Å, Ta–Ba 1.7 per nm² at 3.38–3.42 Å", "structure": {"cell_A": [[-7.424, 5.781, 0.0], [-4.95, -11.563, 0.0], [0.0, 0.0, 36.0]], "symbols": "Ba Ag Ag Ag Ag Ba Ba Ag Ag Ag Ag Ba Ba Ag Ag Ag Ag Ba Ba Ag Ag Ag Ag Ba Ba Ag Ag Ag Ag Ba Ba Ag Ag Ag Ag Ba Ba Ag Ag Ag Ag Ba Ba Ag Ag Ag Ag Ba Ta Si Si Ta Si Si Ta Si Si Ta Si Si Ta Si Si Ta Si Si Ta Si Si Ta Si Si Ta Si Si Ta Si Si Ta Si Si Ta Si Si Ta Si Si Ta Si Si Ta Si Si Ta Si Si Ta Si Si Ta Si Si Ta Si Si Ta Si Si Ta Si Si Ta Si Si Ta Si Si Ta Si Si Ta Si Si Ta Si Si Ta Si Si Ta Si Si Ta Si Si Ta Si Si Ta Si Si Ta Si Si Ta Si Si Ta Si Si Ta Si Si Ta Si Si", "substrate_atoms": 48, "positions_from_the_learned_potential_A": [[-7.42, -3.6, 6.52], [-7.42, -0.11, 6.96], [-4.95, -1.22, 7.57], [-4.95, -3.75, 8.88], [-7.42, -4.8, 9.86], [-7.43, -1.36, 9.98], [-4.93, -3.94, 12.54], [-4.97, -0.61, 12.22], [-7.44, -1.63, 13.44], [-7.64, -2.87, 15.98], [-5.13, -4.0, 15.9], [-4.99, -0.66, 15.57], [-2.47, -3.6, 6.52], [-2.47, -0.11, 6.96], [-7.42, 4.56, 7.57], [-7.42, 2.04, 8.88], [-2.47, -4.8, 9.86], [-2.48, -1.36, 9.98], [-7.44, 1.81, 12.68], [-7.43, 5.18, 12.21], [-2.48, -1.64, 13.45], [-2.53, -2.97, 16.07], [-7.49, 1.64, 16.23], [-7.41, 5.12, 15.52], [-4.95, 2.18, 6.52], [-9.9, -5.89, 6.96], [-7.42, -7.0, 7.57], [-7.42, -9.53, 8.88], [-4.95, 0.98, 9.86], [-9.9, -7.14, 9.98], [-2.5, 1.79, 12.7], [-7.46, -6.38, 12.18], [-9.9, -7.41, 13.41], [-4.9, 2.63, 15.85], [-2.26, 1.76, 16.38], [-7.32, -6.54, 15.51], [-4.95, -9.38, 6.52], [-4.95, -5.89, 6.96], [-9.89, -1.22, 7.57], [-9.9, -3.75, 8.88], [-4.95, -10.58, 9.86], [-4.95, -7.14, 9.98], [-9.89, -3.98, 12.66], [-9.86, -0.6, 12.2], [-4.96, -7.3, 13.19], [-4.83, -8.94, 15.39], [-9.96, -4.36, 16.34], [-10.11, -0.64, 15.55], [-6.76, -9.64, 29.39], [-3.31, -0.35, 29.48], [-5.27, -7.36, 29.47], [-6.56, -7.23, 27.22], [-5.44, -9.87, 27.24], [-3.14, 2.15, 27.24], [-4.71, -8.68, 25.04], [-1.21, 0.63, 25.06], [-7.37, -8.35, 25.06], [-6.77, -9.64, 22.89], [-3.34, -0.39, 22.87], [-5.24, -7.33, 22.88], [-6.56, -7.21, 20.69], [-5.44, -9.86, 20.64], [-3.13, 2.17, 20.69], [-4.73, -8.7, 18.44], [-1.21, 0.56, 18.44], [-7.4, -8.25, 18.49], [-2.23, -2.89, 29.39], [-3.72, -5.17, 29.48], [-0.74, -0.61, 29.47], [-2.02, -0.49, 27.22], [-8.33, 2.66, 27.24], [-3.55, -2.67, 27.24], [-7.59, 3.85, 25.04], [-9.05, 1.59, 25.06], [-2.83, -1.61, 25.06], [-2.23, -2.9, 22.9], [-3.76, -5.21, 22.87], [-0.7, -0.59, 22.86], [-2.03, -0.5, 20.65], [-8.34, 2.63, 20.7], [-3.54, -2.67, 20.66], [-7.61, 3.78, 18.61], [-9.08, 1.51, 18.38], [-2.81, -1.55, 18.31], [-10.06, -1.93, 29.39], [-11.56, -4.21, 29.48], [-8.57, 0.35, 29.47], [-2.44, -5.31, 27.22], [-8.74, -2.16, 27.24], [-3.96, -7.49, 27.24], [-8.01, -0.97, 25.04], [-9.46, -3.23, 25.06], [-3.25, -6.42, 25.06], [-10.07, -1.93, 22.89], [-11.6, -4.24, 22.86], [-8.53, 0.37, 22.88], [-2.43, -5.32, 20.69], [-8.74, -2.15, 20.7], [-3.99, -7.52, 20.68], [-7.97, -0.99, 18.55], [-9.47, -3.12, 18.49], [-3.23, -6.48, 18.56], [-10.48, -6.75, 29.39], [-7.02, 2.54, 29.48], [-8.99, -4.47, 29.47], [-10.27, -4.34, 27.22], [-9.16, -6.98, 27.24], [-6.85, 5.04, 27.24], [-8.42, -5.79, 25.04], [-4.93, 3.52, 25.06], [-11.08, -5.46, 25.06], [-10.48, -6.75, 22.9], [-7.05, 2.5, 22.86], [-8.96, -4.44, 22.86], [-10.28, -4.35, 20.65], [-9.16, -6.99, 20.69], [-6.86, 5.03, 20.7], [-8.44, -5.75, 18.61], [-4.98, 3.6, 18.35], [-11.07, -5.55, 18.47], [-5.94, -0.0, 29.39], [-7.44, -2.28, 29.48], [-4.45, 2.28, 29.47], [-5.74, 2.4, 27.22], [-4.62, -0.23, 27.24], [-7.26, 0.22, 27.24], [-3.88, 0.95, 25.04], [-5.34, -1.3, 25.06], [-6.55, 1.28, 25.06], [-5.94, -0.01, 22.9], [-7.47, -2.32, 22.88], [-4.41, 2.3, 22.86], [-5.74, 2.41, 20.64], [-4.61, -0.24, 20.71], [-7.27, 0.21, 20.7], [-3.87, 0.99, 18.6], [-5.34, -1.27, 18.57], [-6.46, 1.17, 18.48], [-6.35, -4.82, 29.39], [-7.85, -7.1, 29.48], [-4.86, -2.54, 29.47], [-6.15, -2.42, 27.22], [-5.03, -5.05, 27.24], [-7.68, -4.6, 27.24], [-4.29, -3.86, 25.04], [-5.75, -6.12, 25.06], [-6.96, -3.53, 25.06], [-6.36, -4.83, 22.9], [-7.89, -7.13, 22.87], [-4.81, -2.52, 22.86], [-6.15, -2.43, 20.69], [-5.03, -5.06, 20.68], [-7.67, -4.59, 20.71], [-4.27, -3.87, 18.54], [-5.8, -6.08, 18.43], [-6.91, -3.58, 18.43]], "relaxed_positions_A": [[-7.42, -3.6, 6.52], [-7.42, -0.11, 6.96], [-4.95, -1.22, 7.57], [-4.95, -3.75, 8.88], [-7.42, -4.8, 9.86], [-7.43, -1.36, 9.98], [-4.99, -3.93, 12.57], [-4.98, -0.6, 12.22], [-7.51, -1.59, 13.48], [-7.75, -2.85, 16.03], [-5.23, -3.94, 16.02], [-5.04, -0.68, 15.56], [-2.47, -3.6, 6.52], [-2.47, -0.11, 6.96], [-7.42, 4.56, 7.57], [-7.42, 2.04, 8.88], [-2.47, -4.8, 9.86], [-2.48, -1.36, 9.98], [-7.46, 1.8, 12.62], [-7.45, 5.19, 12.22], [-2.51, -1.68, 13.47], [-2.56, -3.0, 16.09], [-7.51, 1.55, 16.05], [-7.41, 5.03, 15.56], [-4.95, 2.18, 6.52], [-9.9, -5.89, 6.96], [-7.42, -7.0, 7.57], [-7.42, -9.53, 8.88], [-4.95, 0.98, 9.86], [-9.9, -7.14, 9.98], [-2.52, 1.77, 12.74], [-7.51, -6.38, 12.18], [-9.94, -7.47, 13.44], [-4.92, 2.57, 15.9], [-2.23, 1.77, 16.39], [-7.42, -6.53, 15.5], [-4.95, -9.38, 6.52], [-4.95, -5.89, 6.96], [-9.89, -1.22, 7.57], [-9.9, -3.75, 8.88], [-4.95, -10.58, 9.86], [-4.95, -7.14, 9.98], [-9.9, -3.98, 12.7], [-9.9, -0.58, 12.19], [-5.03, -7.31, 13.16], [-4.86, -8.95, 15.32], [-10.06, -4.36, 16.32], [-10.24, -0.63, 15.52], [-6.72, -9.61, 29.46], [-3.27, -0.32, 29.54], [-5.23, -7.33, 29.54], [-6.52, -7.2, 27.29], [-5.4, -9.83, 27.31], [-3.1, 2.18, 27.31], [-4.66, -8.65, 25.11], [-1.17, 0.66, 25.12], [-7.33, -8.32, 25.13], [-6.73, -9.61, 22.93], [-3.3, -0.35, 22.93], [-5.2, -7.3, 22.93], [-6.51, -7.16, 20.72], [-5.42, -9.83, 20.66], [-3.09, 2.24, 20.71], [-4.77, -8.67, 18.46], [-1.14, 0.53, 18.44], [-7.39, -8.09, 18.47], [-2.18, -2.86, 29.46], [-3.68, -5.14, 29.54], [-0.7, -0.58, 29.54], [-1.98, -0.45, 27.29], [-8.29, 2.69, 27.31], [-3.51, -2.64, 27.31], [-7.55, 3.88, 25.11], [-9.01, 1.62, 25.12], [-2.79, -1.57, 25.13], [-2.18, -2.87, 22.99], [-3.72, -5.18, 22.92], [-0.67, -0.56, 22.92], [-2.0, -0.46, 20.67], [-8.31, 2.66, 20.8], [-3.49, -2.64, 20.78], [-7.73, 3.73, 18.66], [-9.0, 1.21, 18.14], [-2.83, -1.26, 18.07], [-10.02, -1.9, 29.46], [-11.52, -4.17, 29.54], [-8.53, 0.38, 29.54], [-2.39, -5.27, 27.29], [-8.7, -2.13, 27.31], [-3.92, -7.46, 27.31], [-7.96, -0.94, 25.11], [-9.42, -3.19, 25.12], [-3.21, -6.39, 25.13], [-10.03, -1.9, 22.94], [-11.56, -4.21, 22.91], [-8.5, 0.4, 22.94], [-2.38, -5.28, 20.71], [-8.69, -2.16, 20.72], [-3.94, -7.49, 20.69], [-7.86, -1.04, 18.59], [-9.48, -3.07, 18.4], [-3.12, -6.49, 18.58], [-10.43, -6.71, 29.46], [-6.98, 2.57, 29.54], [-8.94, -4.43, 29.54], [-10.23, -4.31, 27.29], [-9.11, -6.94, 27.31], [-6.81, 5.07, 27.31], [-8.38, -5.76, 25.11], [-4.88, 3.55, 25.12], [-11.04, -5.43, 25.13], [-10.45, -6.71, 22.94], [-7.0, 2.54, 22.92], [-8.92, -4.42, 22.91], [-10.24, -4.34, 20.66], [-9.13, -6.96, 20.72], [-6.83, 5.05, 20.7], [-8.44, -5.68, 18.65], [-5.02, 3.65, 18.33], [-11.04, -5.57, 18.45], [-5.9, 0.03, 29.46], [-7.39, -2.25, 29.54], [-4.41, 2.31, 29.54], [-5.69, 2.44, 27.29], [-4.58, -0.2, 27.31], [-7.22, 0.25, 27.31], [-3.84, 0.99, 25.11], [-5.3, -1.27, 25.12], [-6.51, 1.32, 25.13], [-5.9, 0.02, 22.94], [-7.43, -2.29, 22.93], [-4.38, 2.33, 22.91], [-5.7, 2.44, 20.67], [-4.57, -0.17, 20.72], [-7.21, 0.25, 20.7], [-3.82, 1.1, 18.6], [-5.27, -1.22, 18.6], [-6.44, 1.23, 18.4], [-6.31, -4.79, 29.46], [-7.81, -7.07, 29.54], [-4.82, -2.51, 29.54], [-6.11, -2.38, 27.29], [-4.99, -5.02, 27.31], [-7.63, -4.57, 27.31], [-4.25, -3.83, 25.11], [-5.71, -6.08, 25.12], [-6.92, -3.5, 25.13], [-6.31, -4.79, 22.95], [-7.85, -7.09, 22.93], [-4.78, -2.48, 22.94], [-6.09, -2.4, 20.73], [-4.98, -5.01, 20.68], [-7.61, -4.55, 20.72], [-4.05, -3.78, 18.63], [-5.75, -6.04, 18.37], [-6.75, -3.6, 18.38]], "largest_force_eV_per_A": 0.049}, "notes_on_the_results": {"warnings": ["The joined cell has rearranged, moving an atom of Ag in BaAg₂ by 1.9 Å, and another search could end elsewhere."]}, "run_times": ["structure search with the learned potential PET-MAD and D3 (156 atoms): 264 s on 16 vCPUs (AMD EPYC).", "r²SCAN+rVV10 relaxation of a slab in our DFT code, 2 runs (108 to 156 atoms): 274 to 795 s each on 16 vCPUs (AMD EPYC, Intel Xeon).", "r²SCAN+rVV10 single point of a slab in our DFT code, 2 runs (108 to 156 atoms): 102 to 387 s each on 16 vCPUs (AMD EPYC).", "r²SCAN+rVV10 relaxation of a slab in our DFT code (48 atoms): 83 s on 16 vCPUs (Intel Xeon).", "r²SCAN+rVV10 single point of a slab in our DFT code (48 atoms): 178 s on 16 vCPUs (AMD EPYC)."]}